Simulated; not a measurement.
{"formula": "Ba2Cu2ThS5", "space_group": "C2/m", "property": "Seebeck coefficient against doping and temperature", "of": {"carriers": "holes"}, "method": {"name": "Boltzmann equation at a constant relaxation time, on r²SCAN's bands with spin–orbit coupling", "program": "The DFT code and BoltzTraP2 26.3.1", "known_error": "In our only tests with gaps over 1 eV in r²SCAN, on three oxides and TiCoSb, whose gaps reach 2.2 eV, it fell short of all 14 measured coefficients, typically by a third. Our checks add no k-points between the lines that a note describes, so a value can occasionally be off by several times what they show, above all where many bands cross near an edge, as in a supercell."}, "notes": ["Each mass is that of one parabolic band with as many holes and the same conductivity or Seebeck coefficient. Those are of the holes alone, and count the undoped crystal's own among them.", "The values without an axis are for grains of all orientations side by side. In so low a symmetry the axes are the conductivity's principal ones, which are found anew at each doping and temperature.", "While one sign of carrier conducts, the coefficient depends on how the relaxation time changes with energy, and not on its length. The second set of values has scattering in proportion to the density of states, which in doped crystals missed measurements by more, nearly always falling short, and sometimes had the wrong sign.", "The highest power factor is sought among the dopings of 10¹⁷ to 10²¹ per cm³ that give the coefficient the carriers' own sign, and leave the Fermi level within 0.5 eV of the gap.", "Doping only moves the Fermi level in the static crystal's bands, which is crude at 10²¹ per cm³. Phonon drag and polarons are left out, and whether the crystal can be so doped or so heated isn't calculated.", "The remaining notes are on the crystal's structure and ground state.", "r²SCAN puts Cu's and Ag's filled d levels too high, so such a compound's gap is typically 0.6 to 1.1 eV too narrow, and can close."], "caution": "Some of these results are doubtful; see the notes after them.", "values": {"net_doping_per_cm3": [1e+18, 1e+19, 1e+20, 1e+21], "seebeck_coefficient_microvolt_per_K": {"300 K": [569, 374, 197, 81], "600 K": [693, 495, 302, 133], "900 K": [587, 549, 355, 169]}, "seebeck_coefficient_with_scattering_by_density_of_states_microvolt_per_K": {"300 K": [483, 287, 112, 29], "600 K": [602, 404, 214, 76], "900 K": [null, 464, 281, 114]}, "seebeck_coefficient_by_axis_microvolt_per_K": {"best conducting": {"300 K": [568, 373, 198, 91], "600 K": [702, 504, 312, 144], "900 K": [639, 558, 363, 176]}, "second": {"300 K": [577, 381, 199, 59], "600 K": [675, 477, 282, null], "900 K": [null, null, null, null]}, "third": {"300 K": [null, null, null, null], "600 K": [null, null, null, null], "900 K": [null, null, null, null]}}, "conductivity_over_relaxation_time_1e18_per_ohm_m_s": {"300 K": [0.02, 0.2, 1.8, null], "600 K": [null, null, null, null], "900 K": [null, null, null, null]}, "conductivity_over_relaxation_time_by_axis_1e18_per_ohm_m_s": {"best conducting": {"300 K": [0.036, 0.36, 3.2, 25], "600 K": [0.027, 0.27, 2.6, 23], "900 K": [0.025, 0.23, 2.3, 20]}, "second": {"300 K": [0.018, 0.18, 1.7, 11], "600 K": [0.012, 0.12, 1.2, null], "900 K": [null, null, null, null]}, "third": {"300 K": [null, null, null, null], "600 K": [null, null, null, null], "900 K": [null, null, null, null]}}, "undoped_seebeck_coefficient_microvolt_per_K": {"600 K": null, "900 K": null}, "undoped_seebeck_coefficient_with_scattering_by_density_of_states_microvolt_per_K": {"600 K": -865, "900 K": -602}, "undoped_seebeck_coefficient_by_axis_microvolt_per_K": {"best conducting": {"600 K": null, "900 K": null}, "second": {"600 K": null, "900 K": null}, "third": {"600 K": null, "900 K": null}}, "undoped_conductivity_over_relaxation_time_1e18_per_ohm_m_s": {"600 K": null, "900 K": null}, "undoped_conductivity_over_relaxation_time_by_axis_1e18_per_ohm_m_s": {"best conducting": {"600 K": null, "900 K": null}, "second": {"600 K": null, "900 K": null}, "third": {"600 K": null, "900 K": null}}, "undoped_carriers_of_each_sign_per_cm3": {"600 K": 2700000000000000.0, "900 K": 1.9e+17}, "fermi_level_below_the_valence_band_top_eV": {"300 K": [-0.1, -0.04, 0.03, 0.14], "600 K": [-0.28, -0.16, -0.04, 0.12], "900 K": [-0.48, -0.31, -0.13, 0.08]}, "conductivity_mass_in_electron_masses": {"300 K": [1.4, 1.4, 1.6, null], "600 K": [null, null, null, null], "900 K": [null, null, null, null]}, "seebeck_mass_in_electron_masses": {"300 K": [1.8, 1.8, 2.0, 2.8], "600 K": [2.3, 2.3, 2.4, 2.6], "900 K": [2.4, 2.4, 2.4, 2.4]}, "highest_power_factor_over_relaxation_time_1e10_W_per_m_K2_s": {"300 K": null, "600 K": null, "900 K": null}, "doping_at_that_power_factor_per_cm3": {"300 K": null, "600 K": null, "900 K": null}, "seebeck_coefficient_at_that_power_factor_microvolt_per_K": {"300 K": null, "600 K": null, "900 K": null}, "gap_of_these_bands_eV": 1.09}, "structure": {"cell": {"a": 13.657, "b": 4.128, "c": 9.44, "beta": 115.47}, "sites": [["Ba", "4i", 0.1759, 0, 0.6901], ["Cu", "4i", 0.4471, 0, 0.7014], ["Th", "2a", 0, 0, 0], ["S", "2d", 0, 0.5, 0.5], ["S", "4i", 0.1453, 0, 0.3127], ["S", "4i", 0.3867, 0, 0.0694]], "relaxed_in": "r²SCAN", "starting_structure": "a measured one from the Crystallography Open Database"}, "ground_state": {"method": "r²SCAN", "program": "dft", "energy_above_hull_meV_per_atom": 0, "magnetic_order": "none"}, "notes_on_the_results": {"notes": ["The undoped crystal's own electrons and holes change the coefficient by 10 μV/K or more up to 10¹⁸ per cm³ at 900 K, and the second set's often at heavier doping and lower temperature too. Those values hang on the gap, and on giving electrons and holes the same relaxation time. r²SCAN usually makes a gap too narrow.", "The bands have a gap of 1.09 eV, against a gap of 1.10 eV without spin–orbit coupling. r²SCAN puts empty f bands too low and filled ones too high, so these results would be unreliable if the narrow f bands of Th lay near a band edge, which this calculation doesn't tell.", "Within 0.3 eV of their top, the valence bands have maxima at Γ (one valley) and at Γ (one valley, 0.08 eV lower).", "The sums count the calculated bands' states within 1.2 eV of the band edges, with BoltzTraP2's limit on the Fermi function's argument (fd._FD_XMAX) set to 60. For the second set, our script finds the mean squared velocity at each energy in bins of 0.005 meV, on up to eight randomly shifted k-meshes.", "BoltzTraP2 interpolated the bands from 1,823 k-points that symmetry leaves distinct, and misses further points near the edges by about 3 meV. The crystal's lattice planes lie up to 8.5 Å apart, so each k-point near a band edge was put on a line of 16 across the zone, at right angles to those planes. As a check, the sums were repeated with lines of half as many, and with a Fourier series that is smoother from one line to the next, each time with other random shifts. That changes the given tables of Seebeck coefficients and conductivities by 5% or less, with a coefficient's size taken as at least 86 μV/K and at most 500. Any that it changes by over 5%, or doesn't give, is null, as is an axis's coefficient wherever its conductivity is. So is any mass or power factor that rests on one, or itself changes by over 10%, or whose best doping isn't settled.", "The undoped values hang on the gap, and the coefficient above all on the assumption that electrons and holes have the same relaxation time. At 600 K they hold only for a perfect crystal, since a real one's defects can outnumber so few carriers. At 300 K so few carriers cross the gap that they aren't given."]}, "run_times": {"this_property": ["r²SCAN+SOC single point with band energies, 3 runs (10 atoms, 48 k-points): from 10 s (bands at 14 k-points) to 57 s (bands at 124 k-points) on 16 vCPUs (Intel Xeon), summing to 87 s.", "r²SCAN+SOC single point with band energies, 7 runs (10 atoms, 48 k-points): from 39 s to 4.1 min (both of those: bands at 239 k-points) on 16 vCPUs (Intel Xeon), summing to 14 min.", "BoltzTraP2, band interpolation and Boltzmann transport, 3 runs (10 atoms, 8 bands): from 14 s (915 irreducible k-points) to 18 s (1,823 irreducible k-points) on 4 vCPUs (AMD EPYC), summing to 48 s.", "BoltzTraP2, band interpolation and search for valleys (10 atoms, 8 bands, 153 irreducible k-points): 3 s on 4 vCPUs (Intel Xeon).", "Together these used 4.1 vCPU-hours."]}}